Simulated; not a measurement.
{"title": "HF breaking the Si–O back bond of (*O)₂SiF₂, with iPrOH as the proton's relay, on α-quartz SiO₂(0001) with 9.7 geminal silanols per nm²", "sort": "cleavage of a back bond", "process": "chemical etching, by neutral molecules or atoms in a vacuum, with no ions, light or solvent", "equation": "(*O)₂SiF₂ + HF(g) + iPrOH(g) → (*O)SiF₃ + *OH + CH₃(CH(CH₃)(OH))(g)", "notation": "A star marks an atom that is bound to the rest of the solid, a dot a dangling bond, and (g) one molecule or atom in the gas.", "surface": "α-quartz SiO₂(0001) with 9.7 geminal silanols per nm². On the reacting Si atom, F and F took the place of OH and OH.", "molecules": ["HF, hydrogen fluoride", "iPrOH, isopropanol"], "series": [{"series": "A molecule breaks one of a surface atom's bonds (the etchant: HF; the surface: α-quartz SiO₂(0001) with 9.7 geminal silanols per nm²; the site: 1; the bond: to *O (a back bond); the atom's end groups: F₂; the atom's bonds to the solid: 2)", "what_changes": "the proton's relay", "here": "iPrOH"}, {"series": "A molecule breaks one of a surface atom's bonds (the etchant: HF; the proton's relay: iPrOH; the surface: α-quartz SiO₂(0001) with 9.7 geminal silanols per nm²; the site: 1; the atom's end groups at first: F₂; the kind of bond: one to the solid; the earlier steps' gas: HF)", "what_changes": "the number of earlier steps on that atom", "here": "0, (*O)₂SiF₂, bond to *O (a back bond)"}], "method": {"slab": "The slab was cut from the bulk crystal, with five planes of Si. Its lowest layers are held at the bulk's places, and their cut bonds are capped with OH. Its top was annealed with the learned potential PET-MAD-S 1.6, and r²SCAN+rVV10 then chose among several forms. For this record DFT relaxed all but the 56 held atoms of the slab's 145 (Si₃₅H₂₆O₈₂F₂), in a periodic cell of 12.88 by 12.88 Å at 120° (1.44 nm²) that is 27.5 Å high. The cell's sides and the held atoms' places were set beforehand, with our DFT code, another plane-wave PAW code.", "dft": "Plane-wave PAW DFT in VASP 6.6.1, with a cutoff of 500 eV, the Γ point alone, Gaussian smearing of 0.01 eV and a dipole correction. Each gas is one molecule in a box, at the same cutoff. The PAW datasets are VASP's C_GW_new, F_GW_new, H_GW, O_GW_new and Si, whose projectors are applied in real space on slabs. Structures were converged on r²SCAN+rVV10's own forces, to 0.03 eV/Å unless a doubt says otherwise, by our optimiser, in which a learned potential only chooses the next point. Each energy is then a single point from a fresh start, with its total moment held at a whole number. Where a closed shell on a slab had orbitals that polarise easily, or a narrow gap, a start with opposed moments was tried too, and a triplet if that won, if the gap was narrow or, in r²SCAN+rVV10, if one atom had filled and empty levels close together. A molecule with a small gap was tried at other total moments. Other methods began from r²SCAN+rVV10's moments, and on a slab kept an open shell's total. The lowest state is given, and that search can miss a lower one. The values in HSE06-D3(BJ), rev-vdW-DF2 and RPBE are such single points on r²SCAN+rVV10's structures, and not those methods' own minima or saddles. RPBE has no dispersion term, so can put a state that dispersion binds, as it does a large adsorbed molecule, far too high. Short launches in RPBE start each run, seed its spins, and print the charges of r²SCAN+rVV10's orbitals, which they then hold still. Their energies and forces, of which VASP can warn, aren't used. HSE06's exact exchange is on VASP's coarser grid (PRECFOCK = Fast), which by an estimate puts about 1% of such cases off by 0.02 to 0.05 eV, or over 10% of a small value.", "search": "Paths were searched with the potential PET-MAD (PET-MAD-S 1.6, learned from r²SCAN without spin), with D3(BJ) added. From 2 choices of reacting atoms it relaxed 310 poses with the bonds half made, tried to climb from 29 of them to saddles, and drove the bonds from 30 other starts, and found 26 paths, repeats included. 5 of the lowest paths were then tried in DFT. The record gives one that runs downhill from the gas if there is one, and otherwise the lowest, preferring those without side reactions. Each saddle has a negative curvature in DFT, and was followed down on both sides. A lower path, or another reaction altogether, may exist. Any barrier between the gas and the path's start wasn't searched for in DFT. Beside those counts, a second search from 30 new starts, with another learned potential, offered DFT two further paths. The path that is given came from it. The lowest product was also sought by a second search, from new starts. Adsorbed forms were then sought again, by 238 relaxations on PET-MAD, this time also keeping those in which a proton passes to a base. DFT relaxed none of the new forms.", "clusters": "A value “on a cluster” is the slab's in HSE06-D3(BJ), plus the named method's less HSE06-D3(BJ)'s on C3H13F3O3Si2, which is cut from each structure around the reacting atoms, with H on its 4 cut bonds. A gas is its own cluster. Those runs are PySCF's, all-electron and scalar-relativistic (X2C), with density fitting and no counterpoise correction. The functionals are in x2c-TZVPPall with added diffuse functions, and the VV10 and rVV10 terms are evaluated on densities that were converged without them. CCSD(T) is on restricted Hartree–Fock orbitals in x2c-TZVPPall, with a frozen core, and without the empty natural orbitals that MP2 and HSE06 hardly fill. MP2 adds those orbitals and the step to x2c-QZVPPall with diffuse functions, without extrapolating. Whatever the cluster leaves out, such as most of a molecule's binding by dispersion, stays the hybrid's. As a test of the cut, the change from r²SCAN+rVV10 to HSE06-D3(BJ) in the barrier differs by 0.07 eV between cluster and slab, or 5% of that value. In six steps of deposition, ωB97M-V's values on a cluster lay a mean 0.07 eV (6%) from its values on the whole slab in our DFT code, mostly binding more, and 0.19 eV (25%) for one adsorption.", "zero_point_terms": "They are harmonic, from the vibrations of 20 atoms at and around the reacting bonds, with all the others held. DFT's are from central differences of 0.03 Å, which soften the turning of an X–H, so that a free H₂'s or HF's reads up to about 200i cm⁻¹. "}, "known_errors": ["Where 17 saddles from the same search were set against experiments, mostly for small molecules on silicon and metals, r²SCAN+rVV10's energy from the gas was off by 0.38 eV on average (70% of their mean size), and too low in 16. Against seven measured activation energies of eliminations from silanes, halodisilanes and germanes in the gas, r²SCAN+rVV10 with zero-point terms was off by 0.18 eV on average (8%), and missed our mark on the changes between like reactions (0.28 eV off, or about 100% of their mean size). On those molecules ωB97M-V (7%) and CCSD(T) (5%) met our marks. The highest step of one atom's removal didn't predict the measured activation energies of eight whole etches of Si and SiO₂, and missed our mark. Three of those, all by halogens or their atoms, had a stage for which no path to a stable product was found, and the other five were off by 0.8 eV on average (about 80%). These checks, and any counts of repeated searches, are from calculations in our DFT code, another code. The quickest 26 of 28 steps that were searched afresh in both codes had the same sort of outcome, though in one a search found only a part of the path. Their r²SCAN+rVV10 barriers and other energies differed by a mean 0.018 eV (under 2%), and by at most 0.05 eV but for two reaction energies (0.13 and 0.28 eV), whose searches probably found different products. The other 2 weren't compared.", "In a random 44 steps with a whole barrier, a harder search from another seed moved that by a mean 0.04 eV (3%), and lowered no highest saddle by over 0.05 eV, but in two it found only a barrier 0.3 or 0.5 eV (5 or 48%) higher. Of eight with a partial or stray path, it lowered one by 1.05 eV (75% of those barriers' mean). Of 11 with no barrier, it gave a saddle in one. ", "Energies are electronic ones, extrapolated to no smearing, with no zero-point, thermal or entropy terms and no spin–orbit coupling. They hold for this slab and coverage, and the slab's size wasn't varied for this case.", "A lower adsorbed form may still lie nearby. "], "doubts": ["Some of these results are doubtful; see the notes after them."], "reacting_bonds": {"mechanism_searched": "The reacting Si atom gains F, and the O atom from which it parts gains H. The proton goes by way of iPrOH, which takes it and gives up one of its own.", "site_and_mechanism": "by a relay", "bonds_to_form": ["Si85–F146", "O151–H147", "O78–H159"], "bonds_to_break": ["F146–H147", "O151–H159", "Si85–O78"]}, "outcome": "Two saddles were found on the path. The step's largest rise is from the adsorbed complex to the products apart.", "values": [{"quantity": "barrier"}, {"quantity": "saddle's energy from the gas"}, {"quantity": "reverse barrier"}, {"quantity": "largest rise", "definition": "Each method's own largest rise from one state to a later one, between the reactants and the products, among the states that it calculated. In r²SCAN+rVV10 it's from the adsorbed complex to the products apart. In r²SCAN+rVV10 its surface after the step lies 0.35 eV above the lowest product found, so a better way to the gas may need up to that much less.", "eV": {"r²SCAN+rVV10": 1.57, "CCSD(T) on a cluster": 1.52, "HSE06-D3(BJ)": 1.59, "rev-vdW-DF2": 1.61, "RPBE": 1.96, "ωB97M-V on a cluster": 1.55}, "agreement": "The slab's 3 methods with dispersion span 0.04 eV, or 3% of r²SCAN+rVV10's value.", "zero_point_term_to_add_eV": {"r²SCAN+rVV10": -0.04}}, {"quantity": "adsorption energy", "definition": "The energy of the adsorbed complex less that of the reactants apart. It's negative where the gas binds, before it reacts. Only places near the reacting sites were searched.", "eV": {"r²SCAN+rVV10": -1.66, "CCSD(T) on a cluster": -1.43, "HSE06-D3(BJ)": -1.5, "rev-vdW-DF2": -1.54, "RPBE": -0.64, "ωB97M-V on a cluster": -1.49}, "agreement": "The slab's 3 methods with dispersion agree on the sign, and span 0.16 eV, or 10% of r²SCAN+rVV10's value. RPBE, without dispersion, has the same sign as r²SCAN+rVV10.", "zero_point_term_to_add_eV": {"r²SCAN+rVV10": 0.14}}, {"quantity": "reaction energy", "definition": "The energy of the products apart less that of the reactants apart. It's negative where the step releases energy. The surface after was relaxed from this path's end, and may not be in its lowest form.", "eV": {"r²SCAN+rVV10": -0.09, "CCSD(T) on a cluster": 0.09, "HSE06-D3(BJ)": 0.1, "rev-vdW-DF2": 0.07, "RPBE": 0.4, "ωB97M-V on a cluster": 0.06}, "agreement": "The slab's 3 methods with dispersion disagree on the sign, and span 0.19 eV. RPBE, without dispersion, has the opposite sign to r²SCAN+rVV10. CCSD(T) on a cluster has the opposite sign to r²SCAN+rVV10. ωB97M-V on a cluster has the opposite sign to r²SCAN+rVV10.", "zero_point_term_to_add_eV": {"r²SCAN+rVV10": 0.1}}, {"quantity": "reaction energy to the lowest product found", "definition": "The same equation's energy, to the lowest product of a separate search over sites and conformers, which a learned potential proposed and DFT relaxed. No path to that product was calculated. This case's series take this value. Its route or site: by a relay. In it O77 is bonded to H159 and Si70; Si85 is bonded to F145, F146, O78 and F144; F146 is bonded to Si85; H159 is bonded to O77.", "eV": {"r²SCAN+rVV10": -0.44, "HSE06-D3(BJ)": -0.26, "rev-vdW-DF2": -0.3, "RPBE": 0.12}, "agreement": "The slab's 3 methods with dispersion agree on the sign, and span 0.18 eV, or 41% of r²SCAN+rVV10's value. RPBE, without dispersion, has the opposite sign to r²SCAN+rVV10."}, {"quantity": "reaction energy before anything leaves", "definition": "The energy of the path's end less that of the reactants apart.", "eV": {"r²SCAN+rVV10": -0.94, "CCSD(T) on a cluster": -0.67, "HSE06-D3(BJ)": -0.67, "rev-vdW-DF2": -0.7, "RPBE": 0.38, "ωB97M-V on a cluster": -0.73}, "agreement": "The slab's 3 methods with dispersion agree on the sign, and span 0.27 eV, or 29% of r²SCAN+rVV10's value. RPBE, without dispersion, has the opposite sign to r²SCAN+rVV10.", "zero_point_term_to_add_eV": {"r²SCAN+rVV10": 0.18}}, {"quantity": "desorption energy of what leaves", "definition": "The energy of the products apart less that of the path's end. It includes the surface's relaxation afterwards, and no barrier to it was searched for. In r²SCAN+rVV10 its surface after the step lies 0.35 eV above the lowest product found, so a better way to the gas may need up to that much less.", "eV": {"r²SCAN+rVV10": 0.85, "CCSD(T) on a cluster": 0.76, "HSE06-D3(BJ)": 0.77, "rev-vdW-DF2": 0.77, "RPBE": 0.02, "ωB97M-V on a cluster": 0.79}, "agreement": "The slab's 3 methods with dispersion agree on the sign, and span 0.08 eV, or 9% of r²SCAN+rVV10's value.", "zero_point_term_to_add_eV": {"r²SCAN+rVV10": -0.08}}], "notes": ["Where two minima follow each other on the path, the saddle between them wasn't located. They can differ in conformation or in bonding."], "states": {"about": "All of these are r²SCAN+rVV10's, unless a key names another method. An atom's number is its place in the cell, and a bonded neighbour is any atom within about 1.3 times the sum of the covalent radii, which at a saddle can be a mere contact. Energies count from the surface before the step, with any arriving gas far away. An imaginary wavenumber is from DFT's curvature along a direction that the optimiser's model gave, so its size is roughly a lower limit. Stiff vibrations are the harmonic ones above 1300 cm⁻¹, of the atoms around the reacting bonds alone. A slab's gap and edges are those of the whole thin slab at its k-points, surface states and underside included, so they aren't the material's own. Where a molecule has no bound empty level, its LUMO is a state of its box. The dipole is the whole cell's, and is positive where its positive end is on top. Bader's charges are from VASP's smooth valence density, in basins that critic2 found, and in tests lay up to 0.23 e from those of our DFT code (about 6% of Si's, and 10% of H's). ", "in_order": [{"state": "the surface before the step", "is": "a minimum", "lengths_Å": {"Si85–O78": 1.6}, "bonded_neighbours_Å": {"O78": "Si85 1.60, Si66 1.63", "Si85": "F145 1.58, F144 1.58, O77 1.59, O78 1.60"}, "bader_charges_e": {"O78": -1.63, "Si85": 3.27}, "gap_eV": {"r²SCAN+rVV10": 6.22, "HSE06-D3(BJ)": 7.41}, "band_edges_from_the_vacuum_eV": {"r²SCAN+rVV10": {"highest_filled": -8.17, "lowest_empty": -1.95}, "HSE06-D3(BJ)": {"highest_filled": -9.1, "lowest_empty": -1.69}}, "dipole_e_Å": -0.09, "angles_deg": {"Si85–O78–Si66": 138}}, {"state": "the first arriving gas", "is": "a molecule of HF", "lengths_Å": {"F146–H147": 0.92}, "stiff_vibrations_per_cm": [4055], "bonded_neighbours_Å": {"F146": "H147 0.92", "H147": "F146 0.92"}, "bader_charges_e": {"F146": -0.77, "H147": 0.77}, "homo_lumo_gap_eV": {"r²SCAN+rVV10": 9.72, "HSE06-D3(BJ)": 10.73}}, {"state": "the second arriving gas", "is": "a molecule of C₃H₈O", "lengths_Å": {"O151–H159": 0.96}, "bonded_neighbours_Å": {"O151": "H159 0.96, C149 1.43", "H159": "O151 0.96"}, "bader_charges_e": {"O151": -1.18, "H159": 0.61}, "homo_lumo_gap_eV": {"r²SCAN+rVV10": 6.25, "HSE06-D3(BJ)": 6.87}}, {"state": "the adsorbed complex", "is": "a minimum off the path, the lowest that was found with the gas whole, which may lie at another site", "energy_eV": -1.66, "lengths_Å": {"O151–H147": 1.36, "F146–H147": 1.03, "O151–H159": 0.98, "F146–H127": 1.6, "H159–O125": 1.78}, "bonded_neighbours_Å": {"O125": "H131 0.98, Si91 1.63", "H127": "O121 0.99", "F146": "H147 1.03", "H147": "F146 1.03", "O151": "H159 0.98, C149 1.46", "H159": "O151 0.98"}, "bader_charges_e": {"O125": -1.5, "H127": 0.72, "F146": -0.81, "H147": 0.74, "O151": -1.19, "H159": 0.66, "sum over the atoms from the gas": 0.01}, "gap_eV": {"r²SCAN+rVV10": 5.78, "HSE06-D3(BJ)": 6.91}, "dipole_e_Å": 0.01}, {"state": "the path's start", "is": "a minimum", "energy_eV": -1.28, "lengths_Å": {"Si85–F146": 3.05, "O151–H147": 1.41, "O78–H159": 3.88, "F146–H147": 1.01, "O151–H159": 0.98, "Si85–O78": 1.6}}, {"state": "saddle 1", "is": "a saddle", "energy_eV": -0.45, "lengths_Å": {"Si85–F146": 1.78, "O151–H147": 1.0, "O78–H159": 2.7, "F146–H147": 2.4, "O151–H159": 0.99, "Si85–O78": 1.64}, "angles_deg": {"H147–F146–Si85": 79, "O78–Si85–F146": 86, "F146–H147–O151": 89, "H159–O151–H147": 105, "O151–H159–O78": 111, "Si85–O78–H159": 82}, "imaginary_wavenumber_per_cm": 412, "bonded_neighbours_Å": {"O78": "Si66 1.60, Si85 1.64", "Si85": "F145 1.60, F144 1.65, F146 1.78, O78 1.64, O77 1.70", "F146": "Si85 1.78", "H147": "O151 1.00", "O151": "H159 0.99, H147 1.00, C149 1.50", "H159": "O151 0.99"}, "bader_charges_e": {"O78": -1.62, "Si85": 3.29, "F146": -0.85, "H147": 0.72, "O151": -1.25, "H159": 0.74}, "gap_eV": {"r²SCAN+rVV10": 6.21, "HSE06-D3(BJ)": 7.32}, "dipole_e_Å": 0.77}, {"state": "intermediate 1", "is": "a minimum", "energy_eV": -1.51, "lengths_Å": {"Si85–F146": 3.03, "O151–H147": 0.99, "O78–H159": 2.97, "F146–H147": 2.99, "O151–H159": 1.51, "Si85–O78": 1.6}, "bonded_neighbours_Å": {"O78": "Si85 1.60, Si66 1.63", "Si85": "F145 1.57, F144 1.58, O78 1.60, O77 1.60", "F146": "H159 0.98", "H147": "O151 0.99", "O151": "H147 0.99, C149 1.47", "H159": "F146 0.98"}, "bader_charges_e": {"O78": -1.62, "Si85": 3.27, "F146": -0.81, "H147": 0.68, "O151": -1.22, "H159": 0.76}, "gap_eV": {"r²SCAN+rVV10": 6.22, "HSE06-D3(BJ)": 7.42}, "dipole_e_Å": 0.33, "other_bonds_since_the_reactants": "F146–H159 formed"}, {"state": "intermediate 2", "is": "a minimum", "energy_eV": -0.43, "lengths_Å": {"Si85–F146": 1.65, "O151–H147": 1.03, "O78–H159": 1.43, "F146–H147": 4.35, "O151–H159": 1.07, "Si85–O78": 1.82}}, {"state": "saddle 2", "is": "a saddle", "energy_eV": -0.43, "lengths_Å": {"Si85–F146": 1.65, "O151–H147": 1.02, "O78–H159": 1.36, "F146–H147": 4.32, "O151–H159": 1.11, "Si85–O78": 1.84}, "angles_deg": {"H147–F146–Si85": 49, "O78–Si85–F146": 84, "F146–H147–O151": 58, "H159–O151–H147": 102, "O151–H159–O78": 166, "Si85–O78–H159": 104}, "bonded_neighbours_Å": {"O78": "Si66 1.64, Si85 1.84", "Si85": "F144 1.62, F146 1.65, F145 1.65, O77 1.63, O78 1.84", "F146": "Si85 1.65", "H147": "O151 1.02", "O151": "H147 1.02, H159 1.11, C149 1.49", "H159": "O151 1.11"}, "bader_charges_e": {"O78": -1.56, "Si85": 3.29, "F146": -0.85, "H147": 0.7, "O151": -1.24, "H159": 0.67}, "gap_eV": {"r²SCAN+rVV10": 6.14, "HSE06-D3(BJ)": 7.33}, "dipole_e_Å": 0.36}, {"state": "the path's end", "is": "a minimum", "energy_eV": -0.94, "lengths_Å": {"Si85–F146": 1.58, "O151–H147": 0.98, "O78–H159": 0.98, "F146–H147": 4.0, "O151–H159": 1.84, "Si85–O78": 2.91}, "bonded_neighbours_Å": {"O78": "H159 0.98, Si66 1.63", "Si85": "F145 1.57, F144 1.58, F146 1.58, O77 1.60", "F146": "Si85 1.58", "H147": "O151 0.98", "O151": "H147 0.98, C149 1.46", "H159": "O78 0.98"}, "bader_charges_e": {"O78": -1.5, "Si85": 3.28, "F146": -0.84, "H147": 0.68, "O151": -1.22, "H159": 0.69}, "gap_eV": {"r²SCAN+rVV10": 6.27, "HSE06-D3(BJ)": 7.44}, "dipole_e_Å": 0.33}, {"state": "the surface after the step", "is": "a minimum", "lengths_Å": {"Si85–F146": 1.58, "O78–H159": 0.97, "Si85–O78": 2.88}, "stiff_vibrations_per_cm": [3681], "bonded_neighbours_Å": {"O78": "H159 0.97, Si66 1.63", "Si85": "F145 1.56, F146 1.58, F144 1.58, O77 1.61", "F146": "Si85 1.58", "H159": "O78 0.97"}, "bader_charges_e": {"O78": -1.46, "Si85": 3.28, "F146": -0.84, "H159": 0.66}, "gap_eV": {"r²SCAN+rVV10": 6.24, "HSE06-D3(BJ)": 7.44}, "band_edges_from_the_vacuum_eV": {"r²SCAN+rVV10": {"highest_filled": -8.2, "lowest_empty": -1.95}, "HSE06-D3(BJ)": {"highest_filled": -9.13, "lowest_empty": -1.69}}, "dipole_e_Å": -0.09}, {"state": "the leaving gas", "is": "a molecule of C₃H₈O", "lengths_Å": {"O151–H147": 0.96}, "bonded_neighbours_Å": {"H147": "O151 0.96", "O151": "H147 0.96, C149 1.43"}, "bader_charges_e": {"H147": 0.63, "O151": -1.19}, "homo_lumo_gap_eV": {"r²SCAN+rVV10": 6.26, "HSE06-D3(BJ)": 6.87}}]}, "structures": {"about": "Positions in Å of the reacting groups and the atoms that hold them, with the vacuum along +z. The minima and saddles are r²SCAN+rVV10's. The slab is periodic in its plane, so two bonded atoms may be printed a cell apart.", "the path's start": "Si66 4.15 0.95 12.47; O77 1.42 -0.93 13.02; O78 3.77 -0.01 13.72; Si85 2.47 -0.80 14.23; F144 1.81 0.00 15.41; F145 2.87 -2.23 14.73; F146 4.27 -1.01 16.69; H147 4.52 -0.09 17.02; C148 6.76 0.37 18.83; C149 5.50 1.21 18.77; C150 4.40 0.72 19.68; O151 4.96 1.19 17.42; H152 6.53 -0.67 18.58; H153 7.52 0.74 18.14; H154 7.18 0.40 19.84; H155 5.73 2.26 19.00; H156 3.50 1.33 19.57; H157 4.15 -0.32 19.44; H158 4.72 0.76 20.72; H159 5.67 1.43 16.79", "saddle 1": "Si66 4.10 0.96 12.41; O77 1.50 -0.90 13.11; O78 3.79 -0.05 13.62; Si85 2.65 -0.95 14.36; F144 1.73 -0.05 15.38; F145 2.68 -2.56 14.41; F146 3.79 -1.04 15.73; H147 2.75 1.08 16.14; C148 3.45 0.42 18.66; C149 3.71 1.70 17.91; C150 2.72 2.81 18.17; O151 3.64 1.44 16.43; H152 2.45 0.04 18.46; H153 4.17 -0.35 18.38; H154 3.55 0.61 19.73; H155 4.73 2.05 18.02; H156 2.94 3.69 17.57; H157 1.70 2.48 17.95; H158 2.76 3.08 19.23; H159 4.29 0.76 16.15", "saddle 2": "Si66 4.12 0.93 12.59; O77 1.57 -1.20 13.11; O78 3.57 0.18 13.93; Si85 2.36 -1.07 14.53; F144 1.78 0.09 15.48; F145 1.55 -2.21 15.41; F146 3.71 -1.98 14.80; H147 2.84 2.16 15.69; C148 3.78 0.21 17.71; C149 4.24 1.55 17.18; C150 3.74 2.73 17.98; O151 3.78 1.77 15.78; H152 2.69 0.16 17.80; H153 4.12 -0.61 17.09; H154 4.21 0.07 18.70; H155 5.32 1.57 17.09; H156 4.10 3.68 17.57; H157 2.65 2.75 18.01; H158 4.10 2.65 19.01; H159 3.78 0.97 15.02", "the path's end": "Si66 4.25 1.07 12.53; O77 1.37 -1.25 13.39; O78 3.94 0.18 13.86; Si85 1.70 -1.31 14.96; F144 1.62 0.15 15.55; F145 0.74 -2.16 15.87; F146 3.14 -1.89 15.25; H147 2.92 2.01 16.12; C148 3.44 0.08 18.08; C149 4.09 1.38 17.66; C150 3.66 2.57 18.49; O151 3.83 1.66 16.25; H152 2.35 0.16 18.04; H153 3.75 -0.74 17.44; H154 3.72 -0.16 19.11; H155 5.18 1.27 17.70; H156 4.16 3.48 18.16; H157 2.57 2.71 18.41; H158 3.89 2.40 19.54; H159 3.87 0.67 14.70"}, "notes_on_the_results": {"doubts": ["Intermediate 2 lies 1.08 eV above intermediate 1. No path up to it was converged, so a higher saddle may lie there.", "By intermediate 1, F146–H159 formed too. The equation doesn't show that, and the energies include it."]}, "run_times": ["search for the lowest product with the learned potential PET-MAD and D3(BJ), 2 runs (147 to 159 atoms): 785 to 991 s each on 16 vCPUs (AMD EPYC).", "search for the step's paths with the learned potential PET-MAD and D3(BJ), 2 runs (159 atoms): 12,391 to 13,298 s each on 16 vCPUs (AMD EPYC).", "starts for a second search with the learned potential PET-MAD and D3(BJ), 2 runs (159 atoms): 403 to 631 s each on 8 vCPUs (AMD EPYC).", "searches for saddles and their ends with a learned potential, and not DFT, 2 runs (159 atoms): 86 to 125 s each on one shared H100.", "single points on a second search's paths with the learned potential PET-MAD and D3(BJ), 2 runs (159 atoms): 228 to 287 s each on 4 vCPUs (AMD EPYC).", "first guesses at the step's saddles with the learned potential PET-MAD and D3(BJ) (147 atoms): 636 s on 16 vCPUs (AMD EPYC).", "relaxations with a learned potential, and not DFT (147 atoms): 102 s on one shared H100.", "checks of the proposed structures with the learned potential PET-MAD and D3(BJ) (147 atoms): 32 s on 8 vCPUs (AMD EPYC).", "search for adsorbed complexes with the learned potential PET-MAD and D3(BJ), 2 runs (159 atoms): 771 to 796 s each on 16 vCPUs (Intel Xeon).", "single points of a molecule or a capped cluster in HSE06-D3(BJ), ωB97M-V, r²SCAN+rVV10, in a triple-zeta basis, in PySCF, 5 runs (2 to 12 atoms): 10 to 63 s each on 8 vCPUs (AMD EPYC).", "CCSD(T) of a molecule or a capped cluster in a triple-zeta basis, with MP2 in a quadruple-zeta one, in PySCF, 4 runs (2 to 12 atoms): 10 to 137 s each on 8 vCPUs (AMD EPYC, Intel Xeon).", "single points of a molecule or a capped cluster in HSE06-D3(BJ), ωB97M-V, r²SCAN+rVV10, in a triple-zeta basis, in PySCF, 5 runs (24 atoms): 140 to 234 s each on 16 vCPUs (AMD EPYC, Intel Xeon).", "CCSD(T) of a molecule or a capped cluster in a triple-zeta basis, with MP2 in a quadruple-zeta one, in PySCF, 6 runs (12 to 24 atoms): 201 to 2,659 s each on 16 vCPUs (AMD EPYC, Intel Xeon)."]}